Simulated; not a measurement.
{"reaction": "Se(NEt2)2 + NH3 → Se(NH2)(NEt2) + HNEt2", "what": "Exchange of NEt2 in bis(diethylamido)selenium with NH3, in the gas", "ligands": {"NEt2": "diethylamido", "NH2": "amido"}, "about": "Each species is calculated as one uncharged molecule in vacuum, in its lowest form found, whatever its form in a real solid, liquid or vapour. Molecules are chosen to fill series, and some have never been made.", "series": ["Exchange of NEt2 in M(NEt2)2 with NH3, in the gas", "Exchange of X in SeX2 with NH3, in the gas"], "method": {"program": "The DFT code, in Gaussian basis sets, with all electrons and scalar relativity (X2C).", "structures": "Shapes, conformers and spins were searched with the learned potential OrbMol-v2. The lowest few of each spin were then relaxed in PBE0-D3(BJ), which also gave the harmonic vibrations. That used x2c-TZVPPall on C and H, and the energies' basis on other atoms.", "energies": "Single points on those structures, each with a search for lower electronic states, in x2c-TZVPPall (quadruple zeta from K on) with added diffuse functions, and with no counterpoise correction. Open shells are unrestricted, and so is a singlet where that lowers it. Each species has the spin that is lowest in ωB97M-V, which is the main method. ωB97M(2) is a double hybrid.", "CCSD(T)": "On restricted Hartree–Fock orbitals, in x2c-TZVPPall, plus MP2's change on going to x2c-QZVPPall with added diffuse functions. Hf to Hg instead have cc-pwCVTZ-PP and cc-pwCVQZ-PP, with core potentials. The valence is correlated, with any shells just under it, and the rest is frozen. It isn't extrapolated to a complete basis.", "thermal_terms": "An ideal gas at 1 bar, of rigid rotors with PBE0-D3(BJ)'s unscaled harmonic vibrations. The entropy of modes under about 100 cm⁻¹ is damped by Grimme's formula. Only one conformer counts, so entropies and free energies of floppy molecules are rough. All the methods share these terms, and the spin–orbit shift.", "charges_and_bond_orders": "Intrinsic charges and spin populations come from the DFT code's own form of intrinsic atomic orbitals, and bond orders are Wiberg–Mayer indices in similar orbitals.", "spin_orbit_coupling": "Only degenerate radicals' first-order lowering is counted, from their PBE0 orbitals, or for a free atom from the DFT code's built-in PBE atom."}, "check_against_measurements": "This reaction counts as unchecked, as the check had too few cases like it. On 30 measured exchange enthalpies (nearly all the mean, per ligand, of replacing all of a centre's halides, methyls or hydrides with HF or water), ωB97M-V is off by a mean of 5 kJ/mol (11%), and passes the marks that were set beforehand.", "check_of_the_search": "Of 139 random reactions that were searched again, with 2.5 times the effort and other random starts, 0 of 263 species and 2 of 32 saddles came out over 4 kJ/mol lower. The largest fall in a barrier was 41 kJ/mol (13%). The reaction enthalpies moved by a mean of 0.1 kJ/mol (0.04%). That leaves out 1 whose repeat hadn't ended.", "products_less_reactants": {"enthalpy_at_298_K_kJ_per_mol": {"ωB97M-V": 11.4, "PBE0-D3(BJ)": 8.9, "r²SCAN-D4": 10.5, "ωB97M(2)": 13.8, "CCSD(T)": 16.9}, "agreement": "The 5 values agree on its sign. They span 8 kJ/mol, or 70% of ωB97M-V's.", "its_parts_kJ_per_mol": {"ωB97M-V electronic energy": 9.6, "spin–orbit shift": 0.0, "PBE0-D3(BJ) zero-point energy": 5.1, "heating to 298 K": -3.3}, "PBE0-D3(BJ)_entropy_at_298_K_J_per_mol_K": 36, "ωB97M-V_Gibbs_energy_at_1_bar_kJ_per_mol": {"298 K": 1, "500 K": -7, "700 K": -15}, "D3(BJ)_dispersion's_part_of_PBE0's_value_kJ_per_mol": 15.8}, "barrier": {"path": "One step, in the reactant's spin, in which one molecule of the co-reactant binds to the centre, and passes a hydrogen to the leaving ligand's donor atom. No other mechanism was searched, and one may be faster. Any complex of the two reactants isn't calculated here. Where a Lewis acid meets a base such as NH3 or H2O, the barrier from their complex can be higher by 100 kJ/mol or more.", "search": "It's the lowest found in 48 tries with the learned potential OrbMol-v2, refined in ωB97M-V. It was followed downhill to both sides in ωB97M-V too. ", "check_against_measurements": "This kind of step is unchecked, as the check had no such case. A check on 9 measured activation energies (of β-hydride elimination from alkyls of B, Al and Ga, and of the decay of SiH4, Si2H6 and GeH4) missed its marks, as only 5 gave a saddle in PBE0. With ωB97M-V added for such saddles, 9 of the same cases give one, and ωB97M-V is off by a mean of 10 kJ/mol (6.3%), and most on Si2H6, whose saddle lies under its products. Its changes between like molecules are 83% off, and too few are clear for a verdict.", "notes": ["PBE0-D3(BJ) gave no saddle here that could be followed down to both sides, so for this barrier the structures and vibrations of the saddle and the reactants are ωB97M-V's."], "from_the_separate_reactants_to_the_saddle_without_tunnelling": {"enthalpy_at_298_K_kJ_per_mol": {"ωB97M-V": 138.0, "PBE0-D3(BJ)": 122.4, "r²SCAN-D4": 115.5, "ωB97M(2)": 136.9, "CCSD(T)": 135.9}, "agreement": "The 5 values agree on its sign. They span 23 kJ/mol, or 16% of ωB97M-V's.", "its_parts_kJ_per_mol": {"ωB97M-V electronic energy": 138.6, "spin–orbit shift": 0.0, "ωB97M-V zero-point energy": 4.2, "heating to 298 K": -4.8}, "ωB97M-V_entropy_at_298_K_J_per_mol_K": -160, "ωB97M-V_Gibbs_energy_at_1_bar_kJ_per_mol": {"298 K": 186, "500 K": 219, "700 K": 252}, "D3(BJ)_dispersion's_part_of_PBE0's_value_kJ_per_mol": -13.4}, "saddle_in_ωB97M-V_with_PBE0's_charges_and_orders": {"imaginary_wavenumber_cm⁻¹": 101, "breaking": [{"bond": "N–H", "length_Å": 1.65, "order": 0.2}, {"bond": "Se–N", "length_Å": 1.977, "order": 0.73}], "forming": [{"bond": "N–H", "length_Å": 1.071, "order": 0.67}, {"bond": "Se–N", "length_Å": 2.258, "order": 0.42}], "moving_hydrogen's_intrinsic_charge_e": 0.32, "centre's_intrinsic_charge_e": 0.45, "atoms_Å": "Se 0.000 0.000 0.000; C -0.253 -2.163 2.510; C 1.113 -1.875 1.920; N 1.250 -0.481 1.454; C 2.656 -0.138 1.165; C 2.870 1.353 0.990; H -1.039 -2.051 1.765; H -0.472 -1.489 3.338; H -0.274 -3.186 2.884; H 1.888 -2.035 2.673; H 1.338 -2.518 1.068; H 3.251 -0.505 2.004; H 2.945 -0.702 0.278; H 2.546 1.901 1.875; H 3.930 1.548 0.833; H 2.317 1.735 0.134; C 2.681 -1.678 -2.822; C 1.673 -0.715 -2.206; N 0.928 -1.302 -1.098; C 0.118 -2.462 -1.454; C -0.925 -2.231 -2.547; H 3.339 -2.088 -2.053; H 3.294 -1.165 -3.564; H 2.191 -2.514 -3.322; H 2.204 0.156 -1.818; H 1.018 -0.332 -3.002; H 0.772 -3.289 -1.753; H -0.392 -2.794 -0.548; H -1.520 -3.131 -2.704; H -0.463 -1.971 -3.500; H -1.602 -1.421 -2.268; N -0.511 1.240 1.816; H 0.763 0.228 2.093; H -0.445 2.230 1.603; H -1.470 1.076 2.103"}}, "rates": {"method": "Transition-state theory for this one path, with no tunnelling or recrossing, for a free precursor molecule in 100 Pa of the co-reactant. It's capped where the step or its reverse would outrun the collisions of hard spheres 5 Å across. Where the two bind by over about 90 kJ/mol, most of the precursor can be held as their complex, and reacts more slowly than this. It's the forward rate alone, in the high-pressure limit, so a small molecule at a reactor's pressure can be far slower, and a surface far faster. The rates aren't checked against measurements, and an error of 10 kJ/mol changes one 8-fold at 300 °C. The methods share their entropies, whose error can be tenfold too, and isn't in the spread.", "200 °C": {"log10_of_the_rate_per_s": {"ωB97M-V": -13.7, "PBE0-D3(BJ)": -12.0, "r²SCAN-D4": -11.2, "ωB97M(2)": -13.6, "CCSD(T)": -13.4}, "spread_across_methods_in_powers_of_ten": 2.5, "in_ωB97M-V": {"set_by": "the saddle", "ΔH_kJ_per_mol": 138, "log10_of_the_prefactor_of_exp(−ΔH/RT)_per_s": 1.6}}, "300 °C": {"log10_of_the_rate_per_s": {"ωB97M-V": -11.0, "PBE0-D3(BJ)": -9.5, "r²SCAN-D4": -8.9, "ωB97M(2)": -10.9, "CCSD(T)": -10.8}, "spread_across_methods_in_powers_of_ten": 2.1, "in_ωB97M-V": {"set_by": "the saddle", "ΔH_kJ_per_mol": 139, "log10_of_the_prefactor_of_exp(−ΔH/RT)_per_s": 1.7}}, "400 °C": {"log10_of_the_rate_per_s": {"ωB97M-V": -9.0, "PBE0-D3(BJ)": -7.8, "r²SCAN-D4": -7.3, "ωB97M(2)": -9.0, "CCSD(T)": -8.9}, "spread_across_methods_in_powers_of_ten": 1.7, "in_ωB97M-V": {"set_by": "the saddle", "ΔH_kJ_per_mol": 140, "log10_of_the_prefactor_of_exp(−ΔH/RT)_per_s": 1.8}}}, "species": [{"species": "Se(NEt2)2", "name": "bis(diethylamido)selenium", "formula": "C8H20N2Se", "spin": "singlet", "starts_relaxed": {"by the learned potential": 72, "by DFT, until clearly higher": 2}, "in_PBE0-D3(BJ)": {"bonds_to_the_centre": [{"ligand": "NEt2", "count": 1, "distances_Å": {"Se–N": 1.836}, "bond_order": 0.95, "relaxed_force_constant_N_per_m": 258, "ligand's_intrinsic_charge_e": -0.19}, {"ligand": "NEt2", "count": 1, "distances_Å": {"Se–N": 1.853}, "bond_order": 0.9, "relaxed_force_constant_N_per_m": 245, "ligand's_intrinsic_charge_e": -0.22}], "angles_degrees": {"N–Se–N": [103]}, "centre's_charge_e": {"intrinsic": 0.41, "Bader": 0.69}, "dipole_moment_D": 1.37, "highest_filled_level_eV": -6.14, "orbital_gap_eV": 5.91, "zero_point_energy_kJ_per_mol": 731.3, "entropy_at_298_K_J_per_mol_K": 510, "strongest_harmonic_infrared_bands_[cm⁻¹,km/mol]": [[1398, 58], [2982, 105], [3053, 65], [3130, 112], [3137, 56]], "atoms_Å": "Se 0.000 0.000 0.000; C -0.662 -2.073 2.408; C 0.764 -1.736 2.031; N 0.928 -0.372 1.541; C 2.319 0.064 1.549; C 2.462 1.570 1.511; H -1.328 -2.027 1.546; H -1.035 -1.373 3.157; H -0.708 -3.082 2.822; H 1.393 -1.819 2.923; H 1.156 -2.467 1.309; H 2.754 -0.309 2.482; H 2.890 -0.401 0.734; H 1.967 2.022 2.372; H 3.517 1.848 1.529; H 2.015 1.989 0.609; C 2.652 0.112 -2.059; C 1.367 -0.612 -2.387; N 0.723 -1.197 -1.217; C -0.138 -2.331 -1.523; C -1.364 -2.024 -2.368; H 2.468 0.940 -1.374; H 3.099 0.520 -2.968; H 3.369 -0.566 -1.594; H 0.698 0.061 -2.943; H 1.587 -1.445 -3.065; H 0.483 -3.078 -2.032; H -0.449 -2.778 -0.577; H -1.948 -2.930 -2.543; H -1.089 -1.612 -3.341; H -2.007 -1.301 -1.860"}}, {"species": "NH3", "name": "ammonia", "formula": "H3N", "smiles": "N", "spin": "singlet"}, {"species": "Se(NH2)(NEt2)", "name": "amido(diethylamido)selenium", "formula": "C4H12N2Se", "spin": "singlet", "starts_relaxed": {"by the learned potential": 32, "by DFT, until clearly higher": 3}, "in_PBE0-D3(BJ)": {"bonds_to_the_centre": [{"ligand": "NH2", "count": 1, "distances_Å": {"Se–N": 1.836}, "bond_order": 0.95, "relaxed_force_constant_N_per_m": 264, "ligand's_intrinsic_charge_e": -0.23}, {"ligand": "NEt2", "count": 1, "distances_Å": {"Se–N": 1.843}, "bond_order": 0.93, "relaxed_force_constant_N_per_m": 258, "ligand's_intrinsic_charge_e": -0.22}], "angles_degrees": {"N–Se–N": [107]}, "centre's_charge_e": {"intrinsic": 0.44, "Bader": 0.73}, "dipole_moment_D": 2.27, "highest_filled_level_eV": -6.32, "orbital_gap_eV": 5.78, "zero_point_energy_kJ_per_mol": 434.5, "entropy_at_298_K_J_per_mol_K": 406, "strongest_harmonic_infrared_bands_[cm⁻¹,km/mol]": [[527, 105], [557, 78], [2953, 122], [3056, 56], [3131, 44]], "atoms_Å": "Se 0.000 0.000 0.000; N 0.502 1.666 -0.585; H -0.063 2.014 -1.347; H 1.484 1.739 -0.807; C -2.053 -1.137 -2.252; C -0.581 -0.966 -2.552; N 0.276 -1.176 -1.392; C 1.672 -1.370 -1.763; C 2.515 -1.957 -0.653; H -2.406 -0.392 -1.539; H -2.244 -2.125 -1.831; H -2.635 -1.033 -3.170; H -0.398 0.017 -3.017; H -0.280 -1.709 -3.298; H 2.126 -0.435 -2.132; H 1.674 -2.058 -2.615; H 2.092 -2.904 -0.315; H 2.570 -1.287 0.206; H 3.530 -2.137 -1.011"}}, {"species": "HNEt2", "name": "diethylamine", "formula": "C4H11N", "smiles": "CCNCC", "spin": "singlet"}], "run_times": ["search over shapes, conformers and spins, with the learned potential OrbMol-v2, 4 runs (4 to 31 atoms): 11 to 566 s each on 4 vCPUs (AMD EPYC, Intel Xeon).", "PBE0-D3(BJ) relaxations and vibrations, in the DFT code (31 atoms): 324 s on 16 vCPUs (AMD EPYC).", "single points in four functionals, with PBE0's charges and bond orders, in the DFT code, 3 runs (31 to 35 atoms): 154 to 289 s each on 16 vCPUs (AMD EPYC, Intel Xeon).", "PBE0-D3(BJ) relaxations and vibrations, in the DFT code, 2 runs (4 to 16 atoms): 7 to 40 s each on 4 vCPUs (AMD EPYC).", "single points in four functionals, with PBE0's charges and bond orders, in the DFT code, 3 runs (4 to 16 atoms): 7 to 66 s each on 4 vCPUs (AMD EPYC).", "PBE0-D3(BJ) relaxations and vibrations, in the DFT code (19 atoms): 241 s on 8 vCPUs (AMD EPYC).", "single points in four functionals, with PBE0's charges and bond orders, in the DFT code (19 atoms): 104 s on 8 vCPUs (AMD EPYC).", "CCSD(T) in a triple-zeta basis, and MP2 in a quadruple-zeta one, in the DFT code, 3 runs (31 to 35 atoms): 54 to 60 s each on one H200.", "CCSD(T) in a triple-zeta basis, and MP2 in a quadruple-zeta one, in the DFT code, 2 runs (4 atoms): 3 to 4 s each on 4 vCPUs (AMD EPYC).", "CCSD(T) in a triple-zeta basis, and MP2 in a quadruple-zeta one, in the DFT code, 2 runs (16 to 19 atoms): 30 to 384 s each on 16 vCPUs (AMD EPYC).", "search for the saddle point, with the learned potential OrbMol-v2 (35 atoms): 1,244 s on 4 vCPUs (AMD EPYC).", "PBE0-D3(BJ) saddle search and vibrations, in the DFT code (35 atoms): 1,298 s on 16 vCPUs (AMD EPYC).", "ωB97M-V saddle search, relaxations and vibrations, in the DFT code (35 atoms): 813 s on 32 vCPUs (AMD EPYC)."]}